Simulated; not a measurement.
{"formula": "Na2OsBr6", "space_group": "P2_1/c", "property": "magnetic ground state among collinear orders", "method": {"name": "r²SCAN+rVV10", "program": "dft", "known_error": "On insulators without a U in our tests, it told rightly whether a magnet has a net moment or is an antiferromagnet in 124 of 135, missed measured ordered moments by 0.4 μB on average, and gave an order to 9 of 22 that really have none. Its competing phases and elements may have used any of our builds. Put on one zero, their energies agreed within 0.13 meV per atom in nine of ten, but about one magnetic run in fifty ended in another state."}, "notes": ["The moments are spins alone, and a site's is that within a sphere whose radius is about 0.4 of its atom's shortest bond. That holds only a third to three quarters of a 4d or 5d ion's spin.", "A label such as Br1 counts that element's sites, in the structure's order.", "The values with spin–orbit coupling rest on a further run, with no atom moved and the spins started along c. All the others leave it out.", "Without a U, the gap in r²SCAN+rVV10 of a compound with moments on an open d shell can be several times too narrow.", "The magnetic orders were compared without spin–orbit coupling, which is strong on Os, and can change which is lowest."], "caution": "Some of these results are doubtful; see the notes after them.", "values": {"magnetic_order": "antiferromagnetic", "kind_of_order_is_decided_in_this_method": true, "net_moment_μB_per_formula_unit": 0.0, "site_moments_μB": {"Os": [1.24, -1.24], "Br1": [0.03, -0.03], "Br2": [0.06, -0.06]}, "with_spin_orbit": {"sizes_of_spin_moments_μB": {"Os": 1.13}}, "without_it_on_the_same_k_points": {"sizes_of_spin_moments_μB": {"Os": 1.24}}, "list_of_orders": [{"order": "the ground state's order (spins opposed in none of the Os–Os pairs at 6.80 Å, half at 6.89 Å and 2/3 at 7.11 Å)", "energy_meV_per_magnetic_atom": -3.9}, {"order": "spins opposed in all of the Os–Os pairs at 6.80 Å, half at 6.89 Å and 2/3 at 7.11 Å", "energy_meV_per_magnetic_atom": -0.8}, {"order": "spins opposed in all of the Os–Os pairs at 6.80 Å, all at 6.89 Å and none at 7.11 Å", "energy_meV_per_magnetic_atom": -0.4}, {"order": "parallel spins", "energy_meV_per_magnetic_atom": 0}]}, "structure": {"cell": {"a": 6.8, "b": 7.118, "c": 11.806, "beta": 122.62}, "sites": [["Na", "4e", 0.3045, 0.1004, 0.7681], ["Os", "2a", 0, 0, 0], ["Br", "4e", 0.1163, 0.0207, 0.2399], ["Br", "4e", 0.2227, 0.7039, 0.0506], ["Br", "4e", 0.3551, 0.1879, 0.0571]], "relaxed_in": "r²SCAN+rVV10", "starting_structure": "a calculated one from the Alexandria database"}, "ground_state": {"method": "r²SCAN+rVV10", "program": "dft", "energy_above_hull_meV_per_atom": 7}, "notes_on_the_results": {"notes": ["By their coarse meshes of k-points, the list's energies can be several meV off.", "Spins are parallel out to 6.80 Å, and opposed in half of the Os–Os pairs at 6.89 Å and in 2/3 at 7.11 Å. The spins form (010) layers 3.6 Å apart, two up and two down. With its spins parallel, the net moment is 2.00 μB per formula unit, which counts the spin outside the spheres too.", "This is the lowest state found from nine collinear starts. The list's distances and energies, per Os, are from rougher runs with fewer k-points, on the structure relaxed from parallel spins. With the full k-points, and relaxed only where that promised a gain, this state lies 3.9 meV per Os below parallel spins. Relaxing this order promised next to no gain, so its structure is the one to which the parallel start relaxed. The list leaves out further states, from +0.1 up.", "By the formula's charges, its Os has four 5d electrons, and in an octahedron spin–orbit coupling usually leaves such an ion with no moment (J = 0). So the real crystal may well have no moments on Os, and no order of them. In our tests K₂OsBr₆ and Ba₂YIrO₆ kept their moments even with the coupling, though both are really non-magnetic (Warzanowski et al., doi:10.1103/PhysRevB.108.125120, 2023; and Hammerath et al., arXiv:1707.06027, 2017)."]}}